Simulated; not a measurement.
{"formula": "YSbI6", "space_group": "C2", "property": "Mössbauer parameters", "of": {"nucleus": "121Sb"}, "method": {"name": "r²SCAN+rVV10", "program": "dft", "known_error": "In our tests its isomer shifts missed 16 measured ones by 0.5 mm/s on average, and its quadrupole couplings missed 83 measured ones of various elements, three of them Sb's, by 10% in the median."}, "notes": ["The parameters are for atoms at rest. Velocities are for the γ ray of 37.13 keV. The coupling is eQVzz, for the ground level's tabulated quadrupole moment Q of −543 mb (Stone, IAEA, INDC(NDS)-0833, 2021).", "The isomer shift is against InSb, from the density at the nucleus by a straight line that is fitted to the measured shifts of 16 sites. In our tests that line put InSb itself at +0.47 mm/s, and not at zero. How well it ranks similar crystals hasn't been tested.", "Spin–orbit coupling is left out, which can move the gradients at and beside Sb and I. In our tests it moved some heavy elements' by next to nothing, and Bi's in Bi₂Se₃ by over half.", "The remaining notes are on the crystal's structure and ground state.", "The gap of a halide in r²SCAN+rVV10 is typically 25 to 35% too narrow, by our tests.", "With spin–orbit coupling a gap in r²SCAN+rVV10 is usually too narrow, so it needn't be nearer the real one than the gap without."], "values": {"sites": {"Sb": {"isomer_shift_mm_per_s": -8.44, "quadrupole_coupling_mm_per_s": 0.53, "Vzz_1e21_V_per_m2": -1.21, "asymmetry": 0.32, "Vzz_axis": "at 45° to its shortest bond (to I)"}}}, "structure": {"cell": {"a": 7.488, "b": 12.961, "c": 7.375, "beta": 109.59}, "sites": [["Y", "2a", 0, 0, 0], ["Sb", "2a", 0, 0.3333, 0], ["I", "4c", 0.2416, 0.1663, 0.2548], ["I", "4c", 0.2477, 0.3364, 0.7498], ["I", "4c", 0.248, 0.9967, 0.7494]], "relaxed_in": "r²SCAN+rVV10", "starting_structure": "a calculated one from the Open Quantum Materials Database"}, "ground_state": {"method": "r²SCAN+rVV10", "program": "dft", "energy_above_hull_meV_per_atom": 3, "magnetic_order": "none"}, "notes_on_the_results": {"notes": ["By Löwdin's projections, Sb's valence shell holds 1.98 s and 2.41 p electrons, of which the p orbital along the axis of Vzz holds 0.81 electrons, and the two across it 0.80 each on average. These counts move charge from anions to cations, so they compare only between sites with like neighbours, and to about 0.03 electron. In our tests an imbalance of under 0.2 electron followed the gradient poorly. In a few test crystals an s electron was worth about −19 mm/s of shift, and a p electron +1."]}, "run_times": {"this_property": ["r²SCAN+rVV10 single point with electric field gradients (8 atoms, 5×5×5 k-mesh): 67 s on 4 vCPUs (Intel Xeon).", "r²SCAN+rVV10 single point (8 atoms, 5×5×5 k-mesh): 54 s on 4 vCPUs (Intel Xeon).", "Together these used 8.1 vCPU-minutes."]}}